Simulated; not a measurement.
{"formula": "Y2PdAl6", "space_group": "P-3m1", "property": "relaxed structure and formation energy", "method": {"name": "r²SCAN", "program": "dft", "known_error": "On alloys and other crystals with few anions or none in our tests, it missed measured formation enthalpies by 0.05 eV per atom and volumes by 1.5% on average. Its competing phases and elements may have used any of our builds. Put on one zero, their energies agreed within 0.13 meV per atom in nine of ten, but about one magnetic run in fifty ended in another state."}, "notes": ["A learned potential took the relaxation's first steps, and DFT finished it. No distortion of lower symmetry was looked for, except any that an order of spins or orbitals brings, so the crystal may be unstable against one.", "The hull is built from a list of measured and predicted phases of these elements, in the same method. Most of those were relaxed by a learned potential and then loosely by DFT, which in a few left the potential's cell as it was.", "In our tests the cohesive energies of 22 transition metals missed by 0.4 eV per atom on average, and a compound carries its elements' errors in proportion.", "The states at the Fermi level are averaged over about 0.1 eV.", "The formation energy is relative to hcp Y (ferromagnetic in r²SCAN, unlike the real metal; the moments lower that metal by about 40 meV per Y atom), fcc Pd (ferromagnetic in r²SCAN, unlike the real metal; the moments lower that metal by about 10 meV per Pd atom) and fcc Al.", "Our list of phases has no other structure of this formula, so none was compared."], "structure": {"cell": {"a": 5.787, "c": 5.882}, "sites": [["Y", "2d", "1/3", "2/3", 0.1363], ["Pd", "1a", 0, 0, 0], ["Al", "6i", 0.1724, 0.8276, 0.6779]], "relaxed_in": "r²SCAN", "before_relaxation": {"source": "a calculated one from the Alexandria database", "space_group": "P-3m1", "cell": {"a": 5.822, "c": 5.889}, "sites": [["Y", "2d", "1/3", "2/3", 0.1371], ["Pd", "1a", 0, 0, 0], ["Al", "6i", 0.1735, 0.8265, 0.6787]]}}, "values": {"formation_energy_eV_per_atom": -0.579, "energy_above_hull_meV_per_atom": 69, "cohesive_energy_eV_per_atom": 4.35, "band_gap_eV": 0.0, "states_at_fermi_level_per_eV_per_atom": 0.41, "unenhanced_sommerfeld_coefficient_mJ_per_K2_per_mol_of_atoms": 0.97, "density_g_per_cm3": 4.34, "volume_Å3_per_atom": 18.95, "magnetic_order": "none", "dimensions_of_bonding": 3, "is_polar": false, "nearest_neighbours_Å": {"Pd–Al": 2.56, "Y–Al": 3.09}, "neighbours": {"Y": "12 Al (6 at 3.09, 3 at 3.14 and 3 at 3.57 Å), 3 Pd at 3.44 Å and 3 Y at 3.71 Å", "Pd": "6 Al at 2.56 Å and 6 Y at 3.44 Å [icosahedron]", "Al": "1 Pd at 2.56 Å, 6 Al (2 at 2.71, 2 at 2.79 and 2 at 2.99 Å) and 4 Y (2 at 3.09, 1 at 3.14 and 1 at 3.57 Å)"}, "lowest_mixture_of_other_formulas": [{"formula": "Y4Pd9Al24", "space_group": "P-1", "share_of_atoms": 0.457, "formation_energy_eV_per_atom": -0.752, "structure_is_by_analogy": true}, {"formula": "YAl2", "space_group": "Fd-3m", "share_of_atoms": 0.444, "formation_energy_eV_per_atom": -0.581, "structure_is_from": "the Materials Project"}, {"formula": "YAl3", "space_group": "P6_3/mmc", "share_of_atoms": 0.099, "formation_energy_eV_per_atom": -0.468, "structure_is_from": "the Materials Project"}], "energy_above_that_mixture_meV_per_atom": 69}, "notes_on_the_results": {"notes": ["No lower state came from starting with parallel or opposed spins."]}, "run_times": {"relaxation_and_ground_state": ["The learned potential PET-MAD, first guess at the structure, which DFT may not use (9 atoms): 13 s on 4 vCPUs (AMD EPYC).", "r²SCAN single point, 8 runs (9 atoms): from 6 s (180 k-points, light settings) to 15 s (180 k-points, spin-polarised, light settings) on 4 vCPUs (AMD EPYC), summing to 80 s.", "r²SCAN single point, 4 runs (18 atoms, spin-polarised, light settings): from 8 s to 11 s (both of those: 108 k-points) on 16 vCPUs (AMD EPYC), summing to 39 s.", "r²SCAN relaxation (9 atoms, 336 k-points, 5 steps): 8 s on 16 vCPUs (AMD EPYC).", "r²SCAN single point with band energies (9 atoms, 336 k-points, bands at 189 k-points): 8 s on 16 vCPUs (AMD EPYC).", "Together these used 21 vCPU-minutes."]}}